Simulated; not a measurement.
{"subject": "Segregation of Ta in place of Ni to the Σ5 (310)[001] symmetric tilt boundary of NiAl (CsCl type)", "series": ["Guests in place of Ni at the Σ5 (310)[001] symmetric tilt boundary of NiAl (CsCl type), in which the guest changes", "Ta in place of Ni at the grain boundaries of NiAl (CsCl type), in which the boundary changes"], "method": "Plane-wave PAW r²SCAN, at a cutoff of 480 eV, with no spin–orbit coupling, zero-point energy or entropy. The periodic cell has 168 sites and one guest for every 0.78 nm² of the boundary, 8.6 Å from its images. Its size is fixed, and its second boundary, whose atoms are held, is 13.1 Å away. The learned potential PET-MAD proposed forms at the boundary from 33 starts. r²SCAN relaxed 4 of those forms, mostly the likeliest to be lowest. The perfect crystal, in a cell of 128 sites, was searched likewise. Throughout, the perfect crystal included, the guest replaces one Ni atom. It may prefer another sort of site, which isn't compared here. A guest beside a vacancy wasn't tried, and a large one may lie lower there. Relaxations ran to 0.015 eV/Å, looser than the program's default, on 5 k-points with a Gaussian smearing of 0.25 eV. Each energy is a single point on 28 k-points, at a smearing of 0.15 eV, with a search for lower electronic states, extrapolated to no smearing. In those the program solves a few k-points and interpolates to the rest, which isn't its default, and the search's trials take a coarser mesh. The other cells' meshes are about as dense. The other methods are such single points on r²SCAN's lowest structures, scaled to their own volume of NiAl: PBEsol (360 eV, lengths × 0.9993) and RPBE (360 eV, lengths × 1.0186). Neighbours are an element's atoms up to 1.25 times as far as its nearest. A Bader charge is left out where the program warned that the basins are ill-defined. A segregation energy is a form's energy less that of the guest's lowest form in the perfect crystal, so a negative one means that the boundary binds it. The perfect crystal's lowest form was also relaxed in r²SCAN in a cell of 432 sites. That changes its lowest energy by -0.10 eV in r²SCAN, and the segregation energies count from there. PBEsol and RPBE take r²SCAN's change. Whether the guest would dissolve or precipitate isn't tested.", "known_errors": "In our tests on 6 cases in conducting compounds, twice the area moved the lowest segregation energy by 0.03 eV on average (3% of the mean size, and at most 0.05 eV), and the change in the work of separation by 0.02 eV on average (2% of the mean size, and at most 0.03 eV). Harder searches on other potentials found a form over 0.05 eV lower, in the bulk or at the boundary, in 1 of 20 random cases, and on the faces in 1 of 20. The wider cells were of NiAl, RuAl and TiN, the searches were in those, ZrN and TaN, and neither had a silicide or an antisite. ", "lab_check": "Too few measurements could be compared to pass or fail our segregation energies in conducting compounds. Against the only one, a loosely measured free energy in NiAl, r²SCAN bound the guest too strongly, by 438% of the measured size.", "clean_boundary": {"method": "r²SCAN", "crystal": "CsCl type", "sigma": 5, "disorientation_deg": 36.87, "energy_J_m2": 1.22, "excess_volume_A": 0.39, "work_of_separation_J_m2": 3.52, "roomiest_hole_radius_A": 2.18, "roomiest_hole_radius_in_the_bulk_A": 1.6, "repeat_in_coincidence_cells": 1, "found_by": "A search of 664 trials on interatomic potentials, ranked by the learned PET-MAD, varied the grains' slide, the boundary's number of atoms and its repeat, at the crystal's composition. r²SCAN relaxed the lowest candidates, and this is the lowest of those that ended soundly, or the simplest that ties with it."}, "in_the_perfect_crystal": [{"form": "in place of Ni", "r²SCAN": {"site_without_the_guest": {"neighbours": "8 Al at a mean 2.48 Å and 6 Ni at a mean 2.86 Å", "Voronoi_volume_A3": 11.7}, "guest_to_neighbours_A": {"Al": [2.62, 2.62, 2.62, 2.62, 2.62, 2.62, 2.62, 2.62], "Ni": [2.85, 2.85, 2.86, 2.86, 2.86, 2.86]}, "guest_Voronoi_volume_A3": 13.2, "largest_move_of_the_host_A": 0.14, "guest_Bader_charge_e": -1.53, "guest_Hirshfeld_moment_muB": 0.0}, "PBEsol": {"guest_Hirshfeld_moment_muB": 0.0}, "RPBE": {"guest_Hirshfeld_moment_muB": 0.0}}], "at_the_boundary": [{"form": "in place of Ni, on the plane (the roomiest site)", "such_places_per_nm2": 3.86, "r²SCAN": {"site_without_the_guest": {"neighbours": "8 Al at a mean 2.55 Å and 6 Ni at a mean 3.01 Å", "Voronoi_volume_A3": 13.4}, "guest_off_that_site_A": 0.42, "guest_to_neighbours_A": {"Ni": [2.65, 2.65, 2.92, 2.92, 3.21, 3.21], "Al": [2.65, 2.65, 2.66, 2.66, 2.85, 2.85, 2.85, 2.85]}, "guest_Voronoi_volume_A3": 15.0, "largest_move_of_the_host_A": 0.26, "guest_Hirshfeld_moment_muB": 0.0, "segregation_energy_eV": -2.13}, "PBEsol": {"guest_Hirshfeld_moment_muB": 0.0}, "RPBE": {"guest_Hirshfeld_moment_muB": 0.0}}, {"form": "in place of Ni, 1.2 Å from the plane", "such_places_per_nm2": 7.71, "r²SCAN": {"site_without_the_guest": {"neighbours": "5 Ni at a mean 2.71 Å and 6 Al at a mean 2.48 Å", "Voronoi_volume_A3": 12.6}, "guest_off_that_site_A": 0.58, "guest_to_neighbours_A": {"Ni": [2.3, 2.64, 2.85, 2.87], "Al": [2.67, 2.67, 2.82, 2.83, 2.83, 2.84, 3.16, 3.17]}, "guest_Voronoi_volume_A3": 15.0, "largest_move_of_the_host_A": 0.45, "guest_Hirshfeld_moment_muB": 0.0, "segregation_energy_eV": -1.56}}, {"form": "in place of Ni, 1.4 Å from the plane", "such_places_per_nm2": 7.71, "r²SCAN": {"site_without_the_guest": {"neighbours": "8 Al at a mean 2.51 Å and 5 Ni at a mean 2.86 Å", "Voronoi_volume_A3": 12.3}, "guest_off_that_site_A": 0.66, "guest_to_neighbours_A": {"Al": [2.56, 2.56, 2.65, 2.65, 2.81, 2.81, 2.86, 2.86], "Ni": [2.79, 2.97, 2.97, 3.03, 3.37, 3.38]}, "guest_Voronoi_volume_A3": 15.1, "largest_move_of_the_host_A": 0.43, "guest_Hirshfeld_moment_muB": 0.0, "segregation_energy_eV": -0.89}}, {"form": "in place of Ni, 2.8 Å from the plane (the tightest site)", "such_places_per_nm2": 7.71, "r²SCAN": {"site_without_the_guest": {"neighbours": "8 Al at a mean 2.47 Å and 6 Ni at a mean 2.89 Å", "Voronoi_volume_A3": 11.7}, "guest_off_that_site_A": 0.63, "guest_to_neighbours_A": {"Ni": [2.45, 2.93, 2.93, 3.01], "Al": [2.61, 2.61, 2.66, 2.66, 2.77, 2.77, 2.88, 2.88]}, "guest_Voronoi_volume_A3": 14.5, "largest_move_of_the_host_A": 0.89, "guest_Hirshfeld_moment_muB": 0.0, "segregation_energy_eV": -0.46}}], "lowest_form": {"segregation_energy_eV": {"r²SCAN": -2.13, "PBEsol": -1.92, "RPBE": -1.73}, "agreement": "The methods agree on the sign. In r²SCAN, PBEsol and RPBE the boundary binds the guest. They span 0.40 eV, or 19% of the largest."}, "cohesion": {"method": "The cell is parted at the weakest cut that was found for the clean boundary (others may be as weak) by 13 Å of vacuum, with a dipole correction, and relaxed. The change in the work of separation is the guest's energy on the faces less that in its lowest form at the boundary (Rice and Wang's measure), so a positive one strengthens it and a negative one embrittles it. This is ideal brittle parting, with no plasticity, and it matters only as far as the guest gathers there. r²SCAN relaxed 5 of the potential's forms on the faces.", "lab_check": "Too few measurements could be compared to pass or fail our changes to cohesion in conducting compounds. r²SCAN had the right sign for 0 of 2 guests that mechanical tests find to strengthen NiAl's boundaries, or for 2 of 2 with the guest left where the cut finds it. No other compound was checked.", "doubts": ["Some of these results are doubtful; see the notes after them."], "with_the_guest_in_its_lowest_form_on_or_just_under_either_face": {"form": "in place of Ni, 0.4 Å beneath the outermost plane of a face that ends in Al and Ni, though open to the vacuum", "r²SCAN": {"site_without_the_guest": {"neighbours": "6 Al at a mean 2.44 Å and 5 Ni at a mean 2.83 Å"}, "guest_off_that_site_A": 0.52, "guest_to_neighbours_A": {"Ni": [2.44, 2.88, 2.88], "Al": [2.63, 2.63, 2.66, 2.66, 2.86, 2.86]}, "largest_move_of_the_host_A": 0.23, "guest_Bader_charge_e": -0.19, "guest_Hirshfeld_moment_muB": 0.0, "change_in_work_function_eV": 0.09, "segregation_energy_eV": -1.47}, "PBEsol": {"guest_Hirshfeld_moment_muB": 0.0}, "RPBE": {"guest_Hirshfeld_moment_muB": 0.0}, "change_in_work_of_separation_eV_per_guest": {"r²SCAN": 0.66, "PBEsol": 0.6, "RPBE": 0.63}, "at_this_coverage": {"r²SCAN": {"J_m2": 0.14, "percent_of_the_clean_work": 3.9}}, "agreement": "The methods agree on the sign. In r²SCAN, PBEsol and RPBE it raises the work of separation of the boundary. They span 0.06 eV, or 9% of the largest."}, "with_the_guest_left_where_that_cut_finds_it": {"form": "0.9 Å beyond the outermost plane of a face that ends in Al and Ni, with one Ni site left empty on the other face", "r²SCAN": {"site_without_the_guest": {"neighbours": "6 Al at a mean 2.41 Å and 4 Ni at a mean 2.81 Å"}, "guest_to_neighbours_A": {"Ni": [2.37, 2.37, 2.42, 2.42], "Al": [2.8, 2.86]}, "largest_move_of_the_host_A": 0.2, "guest_Bader_charge_e": 0.73, "guest_Hirshfeld_moment_muB": 0.0, "change_in_work_function_eV": -0.48, "segregation_energy_eV": -0.77}, "PBEsol": {"guest_Hirshfeld_moment_muB": 0.0}, "RPBE": {"guest_Hirshfeld_moment_muB": 0.0}, "change_in_work_of_separation_eV_per_guest": {"r²SCAN": 1.36, "PBEsol": 1.29, "RPBE": 1.48}, "at_this_coverage": {"r²SCAN": {"J_m2": 0.28, "percent_of_the_clean_work": 8.0}}, "agreement": "The methods agree on the sign. In r²SCAN, PBEsol and RPBE it raises the work of this parting, which isn't the easiest. They span 0.19 eV, or 13% of the largest."}, "notes_on_the_results": {"doubts": ["In r²SCAN, on the faces, the cell without the guest is magnetic, which may be an artefact."]}}, "structure": {"about": "The lowest form at the boundary, relaxed in r²SCAN, in Å, from the guest outwards. The boundary is normal to z.", "cell": [[8.591, 0.0, 0.0], [0.0, 9.056, 0.0], [0.0, 0.0, 26.144]], "atoms": "Ta 0.00 0.00 0.00; Ni 0.00 2.35 -1.21; Ni 0.00 2.35 1.21; Al 1.53 0.57 -2.09; Al -1.54 0.57 -2.09; Al 1.53 0.57 2.09; Al -1.54 0.57 2.09; Al 1.44 -2.10 -1.28; Al -1.44 -2.10 1.29; Al 1.45 -2.10 1.29; Al -1.45 -2.10 -1.28; Ni 2.90 -0.37 0.00; Ni -2.90 -0.37 0.00; Ni 0.00 -1.20 -2.98; Ni 0.00 -1.20 2.98; Ni 2.86 2.40 -1.18; Ni -2.86 2.40 -1.18; Ni 2.86 2.40 1.19; Ni -2.86 2.40 1.19; Ni 0.00 1.50 -3.82; Ni 0.00 1.50 3.82; Ni 2.91 -1.24 -3.06; Ni -2.91 -1.24 -3.06; Ni 2.91 -1.24 3.06; Ni -2.91 -1.24 3.06; Al 1.41 4.19 0.00; Al -1.41 4.19 0.00; Ni 0.00 -4.01 -2.01; Ni 0.00 -4.01 2.01; Al 1.44 3.29 -2.93; Al -1.44 3.29 -2.93; Al 1.44 3.29 2.93; Al -1.44 3.29 2.93; Al 4.29 0.56 -1.92; Al 4.29 0.56 1.92; Al 4.30 -2.12 -1.28; Al 4.30 -2.12 1.28; Al 1.43 -0.31 -4.78; Al -1.44 -0.31 -4.78; Al 1.43 -0.31 4.78; Al -1.43 -0.31 4.78; Ni 2.90 1.49 -3.83; Ni -2.91 1.49 -3.83; Ni 2.90 1.49 3.83; Ni -2.91 1.49 3.83; Al 1.43 -3.06 -3.86; Al -1.43 -3.06 -3.86; Al 1.43 -3.06 3.86; Al -1.43 -3.06 3.86; Ni 2.84 -4.00 -1.99; Ni -2.84 -4.00 -1.99; Ni -2.84 -4.00 1.99; Ni 2.84 -4.00 1.99; Al 4.30 4.22 0.00; Ni 0.00 -2.12 -5.67; Ni 0.00 -2.12 5.67; Al 4.29 3.30 -2.90; Al 4.30 3.30 2.91; Al 1.43 2.38 -5.64; Al -1.44 2.38 -5.64; Al 1.43 2.38 5.64; Al -1.44 2.38 5.64; Ni 0.00 4.18 -4.74; Ni 0.00 4.18 4.74; Al 4.29 -0.31 -4.80; Al 4.29 -0.31 4.80; Al 4.29 -3.09 -3.87; Al 4.29 -3.09 3.87; Ni 0.00 0.59 -6.57; Ni 0.00 0.59 6.57; Ni 2.86 -2.13 -5.70; Ni 2.86 -2.14 5.70; Ni -2.87 -2.13 -5.70; Ni -2.87 -2.13 5.70; Ni 2.86 4.19 -4.74; Ni -2.87 4.19 -4.74; Ni 2.86 4.19 4.75; Ni -2.86 4.19 4.75; Ni 2.86 0.58 -6.58; Ni 2.86 0.58 6.58; Ni -2.86 0.58 -6.58; Ni -2.86 0.58 6.58; Al 4.29 2.38 -5.65; Al 4.29 2.39 5.66; Al 1.42 -1.21 -7.49; Al 1.42 -1.21 7.49; Al -1.43 -1.21 -7.49; Al -1.43 -1.21 7.49; Al 1.42 -3.95 -6.55; Al -1.43 -3.95 -6.55; Al 1.43 -3.95 6.55; Al -1.43 -3.95 6.55; Ni 0.00 3.29 -7.43; Ni 0.00 3.29 7.43; Al 1.43 1.48 -8.36; Al -1.43 1.48 -8.36; Al 1.43 1.48 8.36; Al -1.43 1.48 8.36; Ni 2.86 3.29 -7.43; Ni 2.86 3.29 7.43; Ni -2.86 3.29 7.43; Ni -2.86 3.29 -7.43; Al 4.29 -1.21 -7.50; Al 4.29 -1.21 7.50; Al 4.29 -3.95 -6.56; Al 4.29 -3.95 6.56; Ni 0.00 -3.03 -8.36; Ni 0.00 -3.03 8.36; Ni 2.86 -3.03 8.35; Ni 2.86 -3.03 -8.35; Ni -2.86 -3.03 -8.35; Ni -2.86 -3.03 8.35; Ni 0.00 -0.30 9.34; Ni 0.00 -0.30 -9.34; Al 4.29 1.48 -8.36; Al 4.29 1.48 8.36; Ni 2.86 -0.29 9.34; Ni 2.86 -0.30 -9.34; Ni -2.87 -0.29 9.34; Ni -2.86 -0.30 -9.34; Al 1.43 4.22 -9.24; Al 1.43 4.22 9.24; Al -1.43 4.22 -9.24; Al -1.43 4.22 9.24; Ni 0.00 2.36 10.12; Ni 0.00 2.36 -10.12; Al 1.43 -2.13 -10.16; Al 1.43 -2.13 10.16; Al -1.44 -2.13 10.16; Al -1.43 -2.13 -10.16; Ni 2.86 2.36 10.12; Ni 2.86 2.36 -10.12; Ni -2.87 2.36 10.12; Ni -2.87 2.36 -10.12; Al 4.29 4.22 -9.24; Al 4.29 4.22 9.24; Al 4.29 -2.12 -10.16; Al 4.29 -2.13 10.16; Al 1.43 0.60 11.22; Al 1.43 0.60 -11.22; Al -1.44 0.60 11.22; Al -1.44 0.60 -11.22; Ni 0.00 -3.89 11.08; Ni 0.00 -3.89 -11.08; Ni 0.00 -1.27 11.89; Ni 0.00 -1.27 -11.89; Al 4.29 0.60 11.22; Al 4.29 0.60 -11.22; Ni 2.86 -3.89 -11.07; Ni 2.86 -3.89 11.07; Ni -2.87 -3.89 -11.07; Ni -2.87 -3.89 11.07; Ni 2.86 -1.27 11.89; Ni 2.86 -1.27 -11.89; Ni -2.87 -1.27 11.89; Ni -2.87 -1.27 -11.89; Al 1.43 3.30 11.80; Al 1.43 3.30 -11.80; Al -1.44 3.30 11.80; Al -1.44 3.30 -11.80; Al 4.29 3.30 11.80; Al 4.29 3.30 -11.80; Ni 0.00 1.60 13.07; Ni 2.86 1.60 13.07; Ni -2.87 1.60 13.07; Al 1.43 -3.07 13.07; Al -1.44 -3.07 13.07; Al 4.29 -3.07 13.07"}, "run_times": ["relaxations with the learned potential PET-MAD, which propose the guest's sites, 3 runs (128 to 168 atoms): 48 to 332 s each on 16 vCPUs (AMD EPYC, Intel Xeon).", "r²SCAN relaxation, 10 runs (128 to 168 atoms): 86 to 373 s each on 8 vCPUs (AMD EPYC).", "r²SCAN single point, with a search for lower electronic states, in the DFT code, 5 runs (128 to 168 atoms): 30 to 107 s each on one H200.", "r²SCAN single point, with a search for lower electronic states, in the DFT code, 6 runs (128 to 432 atoms): 42 to 261 s each on one H100.", "PBEsol stresses of the perfect crystal, for its lattice, in the DFT code (2 atoms): 5 s on 16 vCPUs (AMD EPYC).", "PBEsol single point, with a search for lower electronic states, in the DFT code, 5 runs (128 to 168 atoms): 22 to 35 s each on one H200.", "PBEsol single point, with a search for lower electronic states, in the DFT code (128 atoms): 56 s on 16 vCPUs (AMD EPYC).", "RPBE stresses of the perfect crystal, for its lattice, in the DFT code (2 atoms): 7 s on 16 vCPUs (AMD EPYC).", "RPBE single point, with a search for lower electronic states, in the DFT code, 6 runs (128 to 168 atoms): 21 to 38 s each on one H200.", "RPBE single point, with a search for lower electronic states, in the DFT code (128 atoms): 88 s on 16 vCPUs (AMD EPYC).", "r²SCAN single point, with a search for lower electronic states, in the DFT code, 4 runs (168 atoms): 739 to 987 s each on 16 vCPUs (AMD EPYC, Intel Xeon).", "r²SCAN relaxation, 2 runs (168 atoms): 24 to 29 s each on one H200.", "r²SCAN relaxation, 4 runs (168 atoms): 868 to 1,254 s each on 16 vCPUs (AMD EPYC).", "r²SCAN relaxation, 2 runs (168 to 432 atoms): 17 to 32 s each on one H100.", "PBEsol single point, with a search for lower electronic states, in the DFT code (168 atoms): 33 s on one H100."]}